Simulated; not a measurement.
{"formula": "Sc2CuZn", "space_group": "P4/mmm", "property": "electric field gradients and quadrupole couplings", "method": {"name": "r²SCAN", "program": "dft", "known_error": "In our tests on 74 crystals, 83 quadrupole couplings of various elements lay typically 10% from the measured ones, and within 25% four times in five, though small ones can be far off."}, "notes": ["The gradients are for atoms at rest. Vzz is the tensor's principal value of largest size. A coupling is the size of eQVzz/h, for the isotope's tabulated quadrupole moment Q (Stone, IAEA, INDC(NDS)-0833, 2021)."], "caution": "Some of these results are doubtful; see the notes after them.", "values": {"sites": {"Sc": {"Vzz_1e21_V_per_m2": 0.31, "asymmetry": 0.72, "isotope": "45Sc", "quadrupole_coupling_size_MHz": 1.63, "highest_NQR_line_MHz": 0.331}, "Cu": {"Vzz_1e21_V_per_m2": 0.84, "asymmetry": 0.0, "Vzz_axis": "along c", "isotope": "63Cu", "quadrupole_coupling_size_MHz": 4.47, "highest_NQR_line_MHz": 2.24}, "Zn": {"Vzz_1e21_V_per_m2": -0.46, "asymmetry": 0.0, "isotope": "67Zn", "quadrupole_coupling_size_MHz": 1.36, "highest_NQR_line_MHz": 0.408}}}, "structure": {"cell": {"a": 4.642, "c": 3.289}, "sites": [["Sc", "2e", 0, 0.5, 0.5], ["Cu", "1a", 0, 0, 0], ["Zn", "1c", 0.5, 0.5, 0]], "relaxed_in": "r²SCAN", "starting_structure": "a guess, made by putting other elements into a known structure and scaling its cell"}, "ground_state": {"method": "r²SCAN", "program": "dft", "energy_above_hull_meV_per_atom": 10, "magnetic_order": "none"}, "notes_on_the_results": {"notes": ["By Löwdin's projections, Cu's d orbitals hold 9.69 electrons, and dxy + dx²−y² − (dxz + dyz)/2 − dz² is 0.00, with z along the axis of Vzz. These counts move charge from anions to cations, so they compare only between sites with like neighbours, and to about 0.03 electron. A positive imbalance makes Vzz more positive, but uneven p orbitals, which aren't counted, often outweigh it.", "At Sc and Zn, a coarser mesh of k-points may change the gradient by up to a quarter, or by 0.04 × 10²¹ V/m² where it is small."]}, "run_times": {"this_property": ["r²SCAN single point with electric field gradients (4 atoms, 13,872 k-points): 18 s on 16 vCPUs (Intel Xeon).", "r²SCAN single point with electric field gradients (4 atoms, 5,408 k-points): 31 s on 4 vCPUs (Intel Xeon).", "r²SCAN single point (4 atoms, 2,744 k-points): 44 s on 4 vCPUs (Intel Xeon).", "Together these used 9.8 vCPU-minutes."]}}